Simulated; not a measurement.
{"property": "how strain changes a point defect's energies", "host": "fcc Cu", "formula": "Cu", "defect": "Cd on a site of Cu", "symbol": "Cd_Cu", "method": "Plane-wave PAW DFT, in a supercell of 108 sites with 6×6×6 k-points, Methfessel–Paxton smearing of 0.2 eV and the defect's own symmetry, at 0 K and without vibrations, dispersion or spin–orbit coupling. It started on that site and was rattled and relaxed, and no other site was searched. PBEsol relaxed the atoms to 0.005 eV/Å without strain, and to 0.01 at each strain of the series. r²SCAN and RPBE each moved the atoms again, without strain. Each method has its own lattice and elastic constants, and its cutoff's middle is 390 eV in PBEsol, 450 eV in r²SCAN and 390 eV in RPBE. Each relaxed cell was searched for lower electronic states of that symmetry. A strained one starts from the unstrained structure and magnetic order, so another form may come lower under strain. Dipoles come from the stress less the perfect supercell's, averaged over the defect's own symmetry.", "known_error": "On about 4×4×4 k-points the main method (PBEsol, or RPBE in Fe, Co and Ni) missed 63 measured volumes of solutes and vacancies in elemental metals by just over 25% of their mean size on average, with every clear sign right, which narrowly fails a mark that was set beforehand. It was worst in iron and for both vacancies that were checked, whose contractions came out about twice the measured ones. No compound was checked. The series' departures from straight lines depend on the k-mesh, and are unsure.", "definitions": "Strain and stress are positive in tension. The conventional cell's a lies along x and its b in the plane of x and y, and tensors are listed as xx, yy, zz, yz, xz and xy. The elastic dipole is minus the formation energy's slope in the strain, with the atoms' chemical potentials fixed. The relaxation volume is that energy's slope in the pressure, where 1 Å³ is 6.24 meV/GPa. It's the crystal's change of volume at a fixed number of sites. An atom's listed neighbours are only its nearest, and may leave out bonds that are over about a tenth longer. Under biaxial strain the crystal is a film on the named plane with a free face, and under uniaxial stress a bar along the named direction with free sides, both by linear elasticity.", "notes": [], "host_crystal": {"space_group": "Fm-3m", "a_b_c_Å": {"PBEsol": [3.563, 3.563, 3.563], "r²SCAN": [3.576, 3.576, 3.576], "RPBE": [3.673, 3.673, 3.673]}, "volume_per_atom_Å3": {"PBEsol": 11.31, "r²SCAN": 11.43, "RPBE": 12.39}, "bulk_modulus_GPa": {"PBEsol": 168, "r²SCAN": 163, "RPBE": 124}, "elastic_constants_in_PBEsol_GPa": {"C11": 210, "C12": 148, "C44": 93}}, "structure_in_PBEsol": {"point_group_within_0.04_Å": "m-3m", "in_words": "One Cd has 12 Cu at 2.60 Å, and lies on a site of Cu, which in the perfect crystal has 12 neighbours at a mean 2.52 Å.", "nearest_atoms_Å": ["Cd 0.00 0.00 0.00", "Cu 1.84 1.84 0.00", "Cu 1.84 0.00 1.84", "Cu 1.84 0.00 -1.84", "Cu -1.84 1.84 0.00", "Cu -1.84 -1.84 0.00", "Cu 0.00 -1.84 -1.84", "Cu -1.84 0.00 1.84", "Cu 0.00 1.84 1.84", "Cu 0.00 -1.84 1.84", "Cu 1.84 -1.84 0.00", "Cu -1.84 0.00 -1.84", "Cu 0.00 1.84 -1.84"]}, "Bader_charges_and_volumes_in_PBEsol": "Cd +0.15 e and 14.4 Å³", "elastic_dipole_eV": {"PBEsol": [8.5, 8.5, 8.5, 0.0, 0.0, 0.0], "r²SCAN": [8.6, 8.6, 8.6, 0.0, 0.0, 0.0], "RPBE": [7.2, 7.2, 7.2, 0.0, 0.0, 0.0]}, "relaxation_volume_Å3": {"PBEsol": 8.1, "r²SCAN": 8.5, "RPBE": 9.3}, "slopes_of_the_formation_energy": {"meV_per_%_of_biaxial_strain": {"(1 1 1)": {"PBEsol": -108, "r²SCAN": -111, "RPBE": -94}}, "meV_per_%_of_strain_under_uniaxial_stress": {"[1 0 0]": {"PBEsol": -15, "r²SCAN": -15, "RPBE": -13}}}, "agreement_of_the_methods": "Each of the defect's volumes and slopes has 3 methods. Of the 3 that aren't close to zero, they agree on every sign, and their range is a median 13% of the largest size.", "series_in_PBEsol": {"hydrostatic_pressure": {"volume_change_%": [-1.5, 0.0, 1.5], "pressure_GPa": [2.62, 0.0, -2.42], "defect": {"change_in_formation_energy_meV": [130, 0, -124], "mean_distance_from_Cd_to_its_12_nearest_Cu_Å": [2.583, 2.596, 2.609]}}, "biaxial_strain_on_(1 1 1)": {"strain_%": [-2.0, -1.0, 0.0, 1.0, 2.0], "stress_GPa": [-7.39, -3.45, 0.0, 3.0, 5.59], "volume_change_per_unit_strain": 1.28, "defect": {"change_in_formation_energy_meV": [224, 109, 0, -107, -212], "mean_distance_from_Cd_to_its_12_nearest_Cu_Å": [2.573, 2.585, 2.596, 2.609, 2.621]}}, "uniaxial_stress_along_[1 0 0]": {"strain_%": [-1.0, 0.0, 1.0], "stress_GPa": [-0.84, 0.0, 0.92], "volume_change_per_unit_strain": 0.17, "defect": {"change_in_formation_energy_meV": [14, 0, -16], "mean_distance_from_Cd_to_its_12_nearest_Cu_Å": [2.595, 2.596, 2.598]}}}, "run_times": ["PBEsol relaxation, in the DFT code (108 atoms): 46 s on 16 vCPUs (AMD EPYC).", "PBEsol relaxation and search for lower states of the perfect supercell, in the DFT code (108 atoms): 97 s on 16 vCPUs (AMD EPYC).", "PBEsol relaxation and search for lower states, in the DFT code (108 atoms): 269 s on 16 vCPUs (AMD EPYC).", "PBEsol relaxations and searches for lower states under strain of the perfect supercell, in the DFT code, 3 runs (108 atoms): 188 to 778 s each on 16 vCPUs (AMD EPYC).", "PBEsol relaxations and searches for lower states under strain, in the DFT code, 3 runs (108 atoms): 312 to 1,635 s each on 16 vCPUs (AMD EPYC).", "r²SCAN relaxation and search for lower states of the perfect supercell, in the DFT code (108 atoms): 186 s on 16 vCPUs (AMD EPYC).", "r²SCAN relaxation and search for lower states, in the DFT code (108 atoms): 487 s on 16 vCPUs (AMD EPYC).", "RPBE relaxation and search for lower states of the perfect supercell, in the DFT code (108 atoms): 114 s on 16 vCPUs (AMD EPYC).", "RPBE relaxation and search for lower states, in the DFT code (108 atoms): 358 s on 16 vCPUs (AMD EPYC)."]}